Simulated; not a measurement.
{"formula": "Ti4Pd2Zn", "space_group": "R-3m", "property": "plasma frequency and Fermi velocity", "method": {"name": "r²SCAN", "program": "The DFT code and BoltzTraP2 26.3.1", "known_error": "In our tests on 28 metals, its plasma frequencies missed the measured ones by 13% in the median and were mostly too high, most of all in the magnets Fe and FeSn, at 1.7 and 2.6 times the measured."}, "notes": ["BoltzTraP2 interpolated the bands from 1909 irreducible k-points. The sums over the Fermi surface are at 300 K, without spin–orbit coupling. The plasma frequency is Drude's, unscreened. All electrons are taken to have one mean free path λ, which isn't calculated. Correlations that make electrons heavier are left out.", "These are the figures of the magnetic order that is given, and can change much with that order.", "The remaining notes are on the crystal's structure and ground state.", "r²SCAN can give a metal moments that are too large, or that the real one lacks, and can choose the wrong order."], "values": {"plasma_frequency_eV": 2.36, "rms_fermi_velocity_1e5_m_per_s": 2.5, "resistivity_times_mean_free_path_1e-16_ohm_m2": 24.3, "lowest_plasma_frequency_eV": 2.29, "highest_plasma_frequency_eV": 2.5, "resistivity_times_mean_free_path_along_best_axis_1e-16_ohm_m2": 23.5, "resistivity_times_mean_free_path_along_worst_axis_1e-16_ohm_m2": 24.7}, "structure": {"cell": {"a": 4.407, "c": 19.407}, "sites": [["Ti", "6c", 0, 0, 0.1438], ["Ti", "6c", 0, 0, 0.4256], ["Pd", "6c", 0, 0, 0.2836], ["Zn", "3a", 0, 0, 0]], "relaxed_in": "r²SCAN", "starting_structure": "a calculated one from the Alexandria database"}, "ground_state": {"method": "r²SCAN", "program": "dft", "energy_above_hull_meV_per_atom": 54, "magnetic_order": "antiferromagnetic"}, "notes_on_the_results": {"notes": ["The plasma frequency is 2.29 eV in the ab plane and 2.50 along c, with a root mean square of 2.36. On their own k-mesh, these sums have 0.53 states per eV and atom at the Fermi level.", "The resistivity times λ is 24.7 × 10⁻¹⁶ Ω m² in the ab plane and 23.5 along c, with a harmonic mean of 24.3."]}, "run_times": {"this_property": ["r²SCAN single point with band energies, 13 runs (14 atoms, 432 k-points, spin-polarised): from 20 s (bands at 49 k-points) to 75 s (bands at 320 k-points) on 16 vCPUs (AMD EPYC), summing to 9.2 min.", "BoltzTraP2, band interpolation and Boltzmann transport, 5 runs (14 atoms, 16 bands): from 5 s (264 irreducible k-points) to 32 s (1,909 irreducible k-points) on 4 vCPUs (AMD EPYC), summing to 59 s.", "Together these used 2.5 vCPU-hours."]}}